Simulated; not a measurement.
{"formula": "CaBi(BO3)2", "space_group": "R-3", "property": "band gap", "method": {"name": "HSE06, without phonons or spin–orbit coupling, but for the values that name the coupling", "program": "dft", "known_error": "We have no test on such magnets, and in our tests on 44 magnetic insulators of 3d metals HSE06 missed the measured gap by 0.7 eV on average."}, "notes": ["Whether the gap is direct is judged in the zone of the magnetic cell, which is twice as large as the crystal's primitive cell and folds its bands.", "That is with the moments along c, and is only an estimate, since a magnet's band edges may be other states in the two methods.", "The remaining notes are on the crystal's structure and ground state.", "r²SCAN can choose the wrong magnetic order, or give one to a crystal that really has none."], "caution": "The crystal's structure or ground state is in some doubt; see the notes after the results.", "values": {"band_gap_eV": 0.98, "gap_type": "indirect", "least_direct_gap_eV": 1.28, "band_gap_with_spin_orbit_eV": 0.98, "sizes_of_the_largest_moments_within_atomic_spheres_μB": {"Bi": 0.13, "O": 0.1}}, "structure": {"cell": {"a": 5.021, "c": 16.737}, "sites": [["Ca", "3a", 0, 0, 0], ["Bi", "3b", 0, 0, 0.5], ["B", "6c", 0, 0, 0.2445], ["O", "18f", 0.0023, 0.2752, 0.246]], "relaxed_in": "r²SCAN", "starting_structure": "a calculated one from the Alexandria database"}, "ground_state": {"method": "r²SCAN", "program": "dft", "energy_above_hull_meV_per_atom": 45, "band_gap_eV": 0.32, "band_gap_with_spin_orbit_eV": 0.32, "magnetic_order": "antiferromagnetic"}, "notes_on_the_results": {"notes": ["Spin–orbit coupling doesn't change the gap in r²SCAN on this structure, and so is taken not to change HSE06's.", "The coupling changes the ground state's gap by at most a third, and on average narrows its direct gaps by under a third of the least one, so the bands are taken not to be inverted by it.", "The remaining notes are on the crystal's structure and ground state.", "Each spin is spread over several atoms or lies between them. The spin density's absolute value adds up to 1.11 μB per formula unit, and the moments within atomic spheres, without their signs, to 0.72. The state that counts as parallel spins has a net moment of 1.00 μB per formula unit.", "By the formula's charges, its Bi has a partly filled s shell, so in the real crystal those ions may split into two valences, and have no moments. In our tests the lowest forms of BaBiO₃, SrBiO₃ and BiO₂ had two Bi sites and no moments."]}, "run_times": {"this_property": ["HSE06 single point with band energies (20 atoms, 32 k-points, bands at 4 k-points, spin-polarised): 62 s on 16 vCPUs (Intel Xeon)."]}}